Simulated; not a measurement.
{"formula": "Cs2K2IrO6", "space_group": "C2/m", "property": "Bader charges", "method": {"name": "r²SCAN, with Bader's analysis of the density", "program": "our DFT code", "known_error": "In our tests on over 100 crystals, our DFT code's and VASP's mean charges of an element differed by 0.01 e in the median, and by about 0.3 e at most, in perchlorates, where our DFT code's match a calculation with all the electrons."}, "notes": ["A Bader charge is not an oxidation state: in a salt it's usually smaller, and in an alloy it also counts how the atoms share the space.", "Our own script averages the atoms' charges, and gives any maximum of the density on a bond between two like atoms of a non-metal or metalloid to those atoms.", "The values leave out spin–orbit coupling.", "The remaining notes are on the crystal's structure and ground state.", "The magnetic orders were compared without spin–orbit coupling, which is strong on Ir, and can change which is lowest.", "r²SCAN can choose the wrong magnetic order, or give one to a crystal that really has none."], "caution": "The crystal's structure or ground state is in some doubt; see the notes after the results.", "values": {"mean_charges_e": {"Cs": 0.87, "K": 0.85, "Ir": 2.55, "O": -1.0}, "mean_basin_volumes_Å3": {"Cs": 33.7, "K": 19.2, "Ir": 9.9, "O": 16.1}}, "structure": {"cell": {"a": 6.585, "b": 10.599, "c": 6.755, "beta": 107.66}, "sites": [["Cs", "4g", 0, 0.1791, 0], ["K", "4h", 0, 0.3441, 0.5], ["Ir", "2c", 0, 0, 0.5], ["O", "4i", 0.1735, 0, 0.3265], ["O", "8j", 0.1736, 0.126, 0.666]], "relaxed_in": "r²SCAN", "starting_structure": "a calculated one from the Alexandria database"}, "ground_state": {"method": "r²SCAN", "program": "our DFT code", "energy_above_hull_meV_per_atom": 82, "magnetic_order": "antiferromagnetic", "kind_of_order_is_decided_in_this_method": false}, "notes_on_the_results": {"notes": ["The basins leave out 6% of the cell, where the density is under 0.001 electrons per bohr³.", "The remaining notes are on the crystal's structure and ground state.", "The magnetic order is undecided, since the lowest states are too close to rank with confidence.", "Without a U, the gap in r²SCAN of a compound with moments on an open d shell can be several times too narrow."]}, "run_times": {"this_property": ["Our DFT code, r²SCAN single point with Bader charges (22 atoms, 256 k-points, spin-polarised): 2.0 min on 16 vCPUs (Intel Xeon)."]}}